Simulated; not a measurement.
{"formula": "Mg3NF3", "space_group": "Pm-3m", "property": "refractive index and optical absorption", "method": {"name": "r²SCAN by independent particles, moved to HSE06's gap, without excitons, local fields, phonons or spin–orbit coupling", "program": "dft", "known_error": "In our tests on 54 crystals with direct gaps over 1.2 eV, it missed the refractive index measured below the gap by 3% on average, while Abbe numbers were about a quarter too high, and absorption near the edge was often only half the measured."}, "notes": ["The onsets rest on HSE06's gap, which is too narrow in such halides, and leave out excitons, which lower a real edge and so take back part of that error. In our tests on five, that gap lay from 1.5 eV under the measured edge of absorption to 0.3 above it.", "The remaining notes are on the crystal's structure and ground state.", "The gap in r²SCAN is typically 20 to 30% too narrow, by our tests."], "values": {"refractive_index_at_long_wavelengths": 1.6, "electronic_permittivity": 2.55, "refractive_index_at_589_nm": 1.61, "abbe_number": 52, "onset_of_direct_absorption_at_1_per_μm_eV": 5.37, "onset_above_band_gap_eV": 0.01, "onset_of_direct_absorption_at_10_per_μm_eV": 6.36, "direct_absorption_at_589_nm_per_μm": 0, "efficiency_of_an_ideal_solar_cell_0.5_μm_thick_by_direct_absorption_percent": 0.0}, "structure": {"cell": {"a": 4.205}, "sites": [["Mg", "3c", 0, 0.5, 0.5], ["N", "1b", 0.5, 0.5, 0.5], ["F", "3d", 0.5, 0, 0]], "relaxed_in": "r²SCAN", "starting_structure": "a measured one from the Crystallography Open Database"}, "ground_state": {"method": "r²SCAN", "program": "dft", "energy_above_hull_meV_per_atom": 0, "magnetic_order": "none"}, "notes_on_the_results": {"notes": ["Every transition is moved up by 0.89 eV, which makes the least direct gap 5.36 eV, as in HSE06. That is also its band gap.", "The transition across r²SCAN's least direct gap, at Γ, is allowed: its Kane energy 2|p|²/m is 5.5 eV, as a mean over polarisations. That is summed over the 3 transitions within about 0.03 eV of the lowest.", "Up to 12 eV, the mean ε₂, smoothed, has peaks of 3.1 at 9.4 eV, 2.3 at 10.9 eV and 2.6 at 11.5 eV."]}, "run_times": {"this_property": ["HSE06 single point with band energies (7 atoms, 5×5×5 k-mesh, bands at 2 k-points): 6 s on 16 vCPUs (AMD EPYC).", "r²SCAN single point with independent-particle optics, 2 runs (7 atoms, 256 k-points): 2 s (1 k-point for the optics, 12 empty bands) and 7 s (19 empty bands) on 4 vCPUs (AMD EPYC).", "Together these used 2.2 vCPU-minutes."]}}